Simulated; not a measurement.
{"formula": "LiScNiSn", "space_group": "F-43m", "property": "spin–orbit splittings at the band edges", "method": {"name": "r²SCAN with spin–orbit coupling", "program": "dft", "known_error": "In our tests on 11 semiconductors with no atom heavier than tellurium, r²SCAN's split-off energies were typically 5% under the measured ones (in Carrier and Wei, arXiv:cond-mat/0403409), while its gaps are usually too narrow, and its spin splittings have had only one test against measurement (Sakano et al., arXiv:1205.3005)."}, "notes": ["The bands, and so the gap, were made self-consistent with spin–orbit coupling, with no atom moved.", "Coordinates of k are in the reciprocal axes of the conventional cell.", "The remaining notes are on the crystal's structure and ground state.", "In an intermetallic compound, boride, carbide or silicide of a transition metal, the gap in r²SCAN can be too wide as well as too narrow."], "structure": {"cell": {"a": 6.289}, "sites": [["Li", "4a", 0, 0, 0], ["Sc", "4c", 0.25, 0.25, 0.25], ["Ni", "4b", 0.5, 0.5, 0.5], ["Sn", "4d", 0.75, 0.75, 0.75]], "relaxed_in": "r²SCAN", "starting_structure": "a calculated one from the Open Quantum Materials Database"}, "values": {"r²SCAN_gap_without_the_coupling_eV": 0.54, "r²SCAN_gap_with_the_coupling_eV": 0.54, "valence_top_at": "near k = (0.25, 0.24, 0)", "conduction_bottom_at": "near k = (0.75, 0.01, 0)", "valence_spin_splitting_meV": 3, "conduction_spin_splitting_meV": 2}, "ground_state": {"method": "r²SCAN", "program": "dft", "energy_above_hull_meV_per_atom": 0, "magnetic_order": "none"}, "notes_on_the_results": {"notes": ["Without the coupling, neither edge is a threefold level that lies clear of the other bands, so no split-off energy is given.", "Spins at the valence edge: the band's two branches lie 3.0 meV apart. The edge is a valley away from the k-points at which time reversal makes them meet, so it has no linear coefficient.", "Spins at the conduction edge: the band's two branches lie 1.7 meV apart. The edge is a valley away from the k-points at which time reversal makes them meet, so it has no linear coefficient. Of such points the band comes nearest to the edge at X, 3.0 meV higher, near which its branches part by 2αk, with α of 0.10 eV Å across [1 0 0] and next to nothing along it."]}, "run_times": {"this_property": ["r²SCAN+SOC single point with band energies (4 atoms, 6×6×6 k-mesh, with a search for the band edges over many further k-points): 12 s on 4 vCPUs (AMD EPYC)."]}}